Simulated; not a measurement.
{"formula": "HfZrTiNi4As4", "space_group": "Pm", "property": "Bader charges", "method": {"name": "r²SCAN, with Bader's analysis of the density", "program": "our DFT code", "known_error": "In our tests on over 100 crystals, our DFT code's and VASP's mean charges of an element differed by 0.01 e in the median, and by about 0.3 e at most, in perchlorates, where our DFT code's match a calculation with all the electrons."}, "notes": ["Sites are numbered by element in the order of the structure's list, and are given only where an element's atoms differ by 0.05 e or more.", "A Bader charge is not an oxidation state: in a salt it's usually smaller, and in an alloy it also counts how the atoms share the space.", "Our own script averages the atoms' charges, and gives any maximum of the density on a bond between two like atoms of a non-metal or metalloid to those atoms.", "Electrons between the atoms, as in an electride, count as an atom's unless the density has a maximum there.", "The values leave out spin–orbit coupling."], "structure": {"cell": {"a": 6.328, "b": 3.777, "c": 7.139, "beta": 90.34}, "sites": [["Hf", "1a", 0, 0, 0], ["Zr", "1b", 0.462, 0.5, 0.5096], ["Ti", "1a", 0.5118, 0, 0.1334], ["Ni", "1a", 0.1264, 0, 0.3735], ["Ni", "1a", 0.6, 0, 0.7649], ["Ni", "1b", 0.3415, 0.5, 0.8809], ["Ni", "1b", 0.8374, 0.5, 0.2603], ["As", "1a", 0.216, 0, 0.6943], ["As", "1a", 0.7574, 0, 0.4444], ["As", "1b", 0.2244, 0.5, 0.1939], ["As", "1b", 0.7154, 0.5, 0.9315]], "relaxed_in": "r²SCAN", "starting_structure": "a calculated one from the Open Quantum Materials Database"}, "values": {"mean_charges_e": {"Hf": 1.68, "Zr": 1.65, "Ti": 1.4, "Ni": -0.2, "As": -0.99}, "charges_of_unlike_sites_e": {"Ni1": -0.13, "Ni2": -0.21, "Ni3": -0.23, "Ni4": -0.21, "As1": -0.82, "As2": -0.9, "As3": -1.19, "As4": -1.03}, "mean_basin_volumes_Å3": {"Hf": 13.4, "Zr": 13.4, "Ti": 10.5, "Ni": 12.9, "As": 20.4}}, "ground_state": {"method": "r²SCAN", "program": "our DFT code", "energy_above_hull_meV_per_atom": 27, "magnetic_order": "none"}, "run_times": {"this_property": ["Our DFT code, r²SCAN single point with Bader charges (11 atoms, 512 k-points): 37 s on 16 vCPUs (AMD EPYC)."]}}